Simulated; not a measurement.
{"formula": "Ba3Cr2S6", "space_group": "R-3c", "property": "shifts of the vibrations at Γ with pressure", "method": {"name": "harmonic modes at Γ, from force constants by displacements in r²SCAN, in cells with 2% less and more volume, with the shape and atoms relaxed, in the same magnetic order", "program": "The DFT code, with our own scripts for the modes and their slopes", "known_error": "We haven't tested a magnet's slopes against measurement, but in 14 insulators without moments, half of 62 measured slopes, all under 10 cm⁻¹ per GPa, were met within 0.4."}, "notes": ["A Grüneisen parameter is −d ln ν/d ln V, and a slope is that times the frequency over the bulk modulus, both at zero pressure and 0 K.", "In our tests, two codes' Grüneisen parameters differed by up to 0.15 for lines above 170 cm⁻¹, and mostly by up to 0.4 for those from 90 to 150, and none under 90 was compared. For a line near 90 cm⁻¹ that pressure softens fast, they were −5.9 and −4.4.", "Polar modes are taken at their transverse frequencies.", "The remaining notes are on the crystal's structure and ground state.", "The measured crystal that matches it was made under high pressure, and may be only metastable at normal pressure.", "r²SCAN can choose the wrong magnetic order, or give one to a crystal that really has none."], "caution": "The crystal's structure or ground state is in some doubt; see the notes after the results.", "values": {"highest_mode_slope_cm-1_per_GPa": 5.1, "highest_mode_gruneisen_parameter": 0.91, "least_gruneisen_parameter_of_modes_from_50_cm-1": 0.64, "modes": [{"frequency_cm-1": 61, "symmetry": "A2g", "allowed_in": "neither Raman nor infrared", "gruneisen_parameter": 2.2, "slope_cm-1_per_GPa": 2.3, "kinetic_energy_and_motion": "Ba 97%"}, {"frequency_cm-1": 63, "symmetry": "A1g", "allowed_in": "Raman", "gruneisen_parameter": 2.3, "slope_cm-1_per_GPa": 2.5, "kinetic_energy_and_motion": "Ba 94%"}, {"frequency_cm-1": 71, "symmetry": "Eg", "allowed_in": "Raman", "gruneisen_parameter": 0.8, "slope_cm-1_per_GPa": 1.0, "kinetic_energy_and_motion": "Ba 88%"}, {"frequency_cm-1": 76, "symmetry": "Eu", "allowed_in": "infrared", "gruneisen_parameter": 1.6, "slope_cm-1_per_GPa": 2.0, "kinetic_energy_and_motion": "Ba 98%"}, {"frequency_cm-1": 79, "symmetry": "A2u", "allowed_in": "infrared", "gruneisen_parameter": 2.5, "slope_cm-1_per_GPa": 3.3, "kinetic_energy_and_motion": "Ba 87%"}, {"frequency_cm-1": 81, "symmetry": "Eg", "allowed_in": "Raman", "gruneisen_parameter": 1.9, "slope_cm-1_per_GPa": 2.7, "kinetic_energy_and_motion": "Ba 92%"}, {"frequency_cm-1": 95, "symmetry": "A1u", "allowed_in": "neither Raman nor infrared", "gruneisen_parameter": 1.1, "slope_cm-1_per_GPa": 1.7, "kinetic_energy_and_motion": "Ba 93%"}, {"frequency_cm-1": 98, "symmetry": "Eu", "allowed_in": "infrared", "gruneisen_parameter": 1.4, "slope_cm-1_per_GPa": 2.3, "kinetic_energy_and_motion": "Ba 87%"}, {"frequency_cm-1": 99, "symmetry": "A2u", "allowed_in": "infrared", "gruneisen_parameter": 2.5, "slope_cm-1_per_GPa": 4.2, "kinetic_energy_and_motion": "Ba 47%, Cr 30%, S 24%"}, {"frequency_cm-1": 100, "symmetry": "A2g", "allowed_in": "neither Raman nor infrared", "gruneisen_parameter": 1.8, "slope_cm-1_per_GPa": 3.1, "kinetic_energy_and_motion": "Ba 82%"}, {"frequency_cm-1": 104, "symmetry": "Eg", "allowed_in": "Raman", "gruneisen_parameter": 1.2, "slope_cm-1_per_GPa": 2.2, "kinetic_energy_and_motion": "Ba 89%"}, {"frequency_cm-1": 129, "symmetry": "Eu", "allowed_in": "infrared", "gruneisen_parameter": 1.9, "slope_cm-1_per_GPa": 4.1, "kinetic_energy_and_motion": "S 46%, Cr 28%, Ba 26%"}, {"frequency_cm-1": 133, "symmetry": "Eg", "allowed_in": "Raman", "gruneisen_parameter": 2.0, "slope_cm-1_per_GPa": 4.6, "kinetic_energy_and_motion": "S 49%, Cr 26%, Ba 25%"}, {"frequency_cm-1": 133, "symmetry": "Eu", "allowed_in": "infrared", "gruneisen_parameter": 1.9, "slope_cm-1_per_GPa": 4.4, "kinetic_energy_and_motion": "S 48%, Cr 26%, Ba 26%"}, {"frequency_cm-1": 154, "symmetry": "A2g", "allowed_in": "neither Raman nor infrared", "gruneisen_parameter": 2.2, "slope_cm-1_per_GPa": 5.9, "kinetic_energy_and_motion": "S 94%"}, {"frequency_cm-1": 157, "symmetry": "A1u", "allowed_in": "neither Raman nor infrared", "gruneisen_parameter": 1.2, "slope_cm-1_per_GPa": 3.3, "kinetic_energy_and_motion": "S 71%, Cr 29%"}, {"frequency_cm-1": 160, "symmetry": "A1g", "allowed_in": "Raman", "gruneisen_parameter": 2.3, "slope_cm-1_per_GPa": 6.3, "kinetic_energy_and_motion": "S 95%"}, {"frequency_cm-1": 170, "symmetry": "A2g", "allowed_in": "neither Raman nor infrared", "gruneisen_parameter": 1.2, "slope_cm-1_per_GPa": 3.5, "kinetic_energy_and_motion": "Cr 49%, S 36%"}, {"frequency_cm-1": 170, "symmetry": "A2u", "allowed_in": "infrared", "gruneisen_parameter": 1.97, "slope_cm-1_per_GPa": 5.7, "kinetic_energy_and_motion": "S 92%"}, {"frequency_cm-1": 181, "symmetry": "Eg", "allowed_in": "Raman", "gruneisen_parameter": 1.99, "slope_cm-1_per_GPa": 6.2, "kinetic_energy_and_motion": "S 96%"}, {"frequency_cm-1": 183, "symmetry": "Eu", "allowed_in": "infrared", "gruneisen_parameter": 0.64, "slope_cm-1_per_GPa": 2.0, "kinetic_energy_and_motion": "Cr 74%, S 26%"}, {"frequency_cm-1": 189, "symmetry": "A1u", "allowed_in": "neither Raman nor infrared", "gruneisen_parameter": 1.65, "slope_cm-1_per_GPa": 5.3, "kinetic_energy_and_motion": "S 70%, Cr 23%"}, {"frequency_cm-1": 200, "symmetry": "A2u", "allowed_in": "infrared", "gruneisen_parameter": 2.49, "slope_cm-1_per_GPa": 8.6, "kinetic_energy_and_motion": "Cr 74%, S 25%; stretches Cr–S"}, {"frequency_cm-1": 211, "symmetry": "Eu", "allowed_in": "infrared", "gruneisen_parameter": 1.63, "slope_cm-1_per_GPa": 5.9, "kinetic_energy_and_motion": "S 89%; stretches Cr–S"}, {"frequency_cm-1": 214, "symmetry": "A2u", "allowed_in": "infrared", "gruneisen_parameter": 0.75, "slope_cm-1_per_GPa": 2.8, "kinetic_energy_and_motion": "S 71%, Cr 28%"}, {"frequency_cm-1": 221, "symmetry": "Eg", "allowed_in": "Raman", "gruneisen_parameter": 1.23, "slope_cm-1_per_GPa": 4.6, "kinetic_energy_and_motion": "S 87%"}, {"frequency_cm-1": 222, "symmetry": "Eu", "allowed_in": "infrared", "gruneisen_parameter": 1.27, "slope_cm-1_per_GPa": 4.8, "kinetic_energy_and_motion": "S 86%"}, {"frequency_cm-1": 225, "symmetry": "Eu", "allowed_in": "infrared", "gruneisen_parameter": 1.29, "slope_cm-1_per_GPa": 5.0, "kinetic_energy_and_motion": "S 96%"}, {"frequency_cm-1": 227, "symmetry": "A2g", "allowed_in": "neither Raman nor infrared", "gruneisen_parameter": 2.17, "slope_cm-1_per_GPa": 8.4, "kinetic_energy_and_motion": "S 63%, Cr 36%; stretches Cr–S"}, {"frequency_cm-1": 231, "symmetry": "Eg", "allowed_in": "Raman", "gruneisen_parameter": 1.55, "slope_cm-1_per_GPa": 6.1, "kinetic_energy_and_motion": "S 66%, Cr 33%; stretches Cr–S"}, {"frequency_cm-1": 238, "symmetry": "Eg", "allowed_in": "Raman", "gruneisen_parameter": 1.52, "slope_cm-1_per_GPa": 6.2, "kinetic_energy_and_motion": "S 94%"}, {"frequency_cm-1": 256, "symmetry": "Eu", "allowed_in": "infrared", "gruneisen_parameter": 1.34, "slope_cm-1_per_GPa": 5.9, "kinetic_energy_and_motion": "S 79%, Cr 21%; stretches Cr–S"}, {"frequency_cm-1": 265, "symmetry": "Eg", "allowed_in": "Raman", "gruneisen_parameter": 1.16, "slope_cm-1_per_GPa": 5.3, "kinetic_energy_and_motion": "S 99%; stretches Cr–S"}, {"frequency_cm-1": 279, "symmetry": "A1g", "allowed_in": "Raman", "gruneisen_parameter": 1.21, "slope_cm-1_per_GPa": 5.8, "kinetic_energy_and_motion": "S 100%; stretches Cr–S"}, {"frequency_cm-1": 280, "symmetry": "Eu", "allowed_in": "infrared", "gruneisen_parameter": 1.02, "slope_cm-1_per_GPa": 4.9, "kinetic_energy_and_motion": "Cr 58%, S 42%; stretches Cr–S"}, {"frequency_cm-1": 283, "symmetry": "Eg", "allowed_in": "Raman", "gruneisen_parameter": 1.07, "slope_cm-1_per_GPa": 5.2, "kinetic_energy_and_motion": "S 90%; stretches Cr–S"}, {"frequency_cm-1": 288, "symmetry": "A1u", "allowed_in": "neither Raman nor infrared", "gruneisen_parameter": 1.06, "slope_cm-1_per_GPa": 5.2, "kinetic_energy_and_motion": "S 98%; stretches Cr–S"}, {"frequency_cm-1": 289, "symmetry": "A2u", "allowed_in": "infrared", "gruneisen_parameter": 1.24, "slope_cm-1_per_GPa": 6.1, "kinetic_energy_and_motion": "S 50%, Cr 50%; stretches Cr–S"}, {"frequency_cm-1": 303, "symmetry": "Eu", "allowed_in": "infrared", "gruneisen_parameter": 1.03, "slope_cm-1_per_GPa": 5.4, "kinetic_energy_and_motion": "S 53%, Cr 47%; stretches Cr–S"}, {"frequency_cm-1": 305, "symmetry": "A1u", "allowed_in": "neither Raman nor infrared", "gruneisen_parameter": 1.09, "slope_cm-1_per_GPa": 5.7, "kinetic_energy_and_motion": "S 55%, Cr 45%; stretches Cr–S"}, {"frequency_cm-1": 307, "symmetry": "A2g", "allowed_in": "neither Raman nor infrared", "gruneisen_parameter": 0.86, "slope_cm-1_per_GPa": 4.5, "kinetic_energy_and_motion": "S 96%; stretches Cr–S"}, {"frequency_cm-1": 325, "symmetry": "A1g", "allowed_in": "Raman", "gruneisen_parameter": 0.91, "slope_cm-1_per_GPa": 5.1, "kinetic_energy_and_motion": "S 100%; stretches Cr–S"}], "bulk_modulus_GPa": 58, "percent_change_of_axes_for_1_percent_of_volume": {"a": 0.33, "c": 0.33}}, "structure": {"cell": {"a": 11.91, "c": 12.81}, "sites": [["Ba", "18e", 0.3854, 0, 0.25], ["Cr", "6a", 0, 0, 0.25], ["Cr", "6b", 0, 0, 0], ["S", "36f", 0.0321, 0.1708, 0.3784]], "relaxed_in": "r²SCAN", "starting_structure": "a measured one from the Crystallography Open Database"}, "ground_state": {"method": "r²SCAN", "program": "dft", "energy_above_hull_meV_per_atom": 26, "magnetic_order": "ferrimagnetic"}, "notes_on_the_results": {"notes": ["A separate calculation of its harmonic spectrum, by frozen waves, found no imaginary mode at its own wavevectors.", "The remaining notes are on the crystal's structure and ground state.", "Without a U, the gap in r²SCAN of a compound with moments on an open d shell can be several times too narrow."]}, "run_times": {"this_property": ["r²SCAN relaxation in a fixed cell, 5 runs (22 atoms, 108 k-points, spin-polarised): from 19 s (2 steps) to 33 s (4 steps) on 16 vCPUs (AMD EPYC), summing to 2.0 min.", "r²SCAN finite-difference Γ-point phonons with their ground state, 3 runs (22 atoms, 54 k-points, spin-polarised): 3.6 to 4.6 min each on 16 vCPUs (AMD EPYC), summing to 13 min.", "Together these used 3.9 vCPU-hours."]}}